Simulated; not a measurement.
{"formula": "Na2USb2S6", "space_group": "C2/m", "property": "refractive index and optical absorption", "method": {"name": "r²SCAN+rVV10 by independent particles, moved to HSE06's gap, without excitons, local fields, phonons or spin–orbit coupling", "program": "dft", "known_error": "We have no test on magnets, and in our tests on 54 other crystals with direct gaps over 1.2 eV, it missed the refractive index measured below the gap by 3% on average."}, "notes": ["Spin–orbit coupling, which is left out, splits a partly filled f shell, and may change the gap and this spectrum markedly.", "The onsets share the error of HSE06's gap. We have no test on such magnets, and in our tests on four magnetic dioxides of actinides HSE06 missed the measured gap by 0.3 eV on average.", "The remaining notes are on the crystal's structure and ground state.", "A partly filled 5f shell has several states in r²SCAN, and a calculation can end in one that is up to 0.1 eV per atom above the lowest, with another gap and another ranking of the magnetic orders.", "The ground state's moments on uranium are the spins alone, without the orbital moments that spin–orbit coupling brings. The real moments on uranium, and their order, may be quite different, or they may vanish.", "r²SCAN puts the filled 5f levels of uranium too high and the empty ones too low, so the real gap may be much wider than r²SCAN's.", "r²SCAN+rVV10 can choose the wrong magnetic order, or give one to a crystal that really has none."], "caution": "Some of these results are doubtful; see the notes after them.", "structure": {"cell": {"a": 6.927, "b": 11.977, "c": 6.972, "beta": 109.94}, "sites": [["Na", "4g", 0, 0.1692, 0], ["U", "2c", 0, 0, 0.5], ["Sb", "4h", 0, 0.3301, 0.5], ["S", "4i", 0.2406, 0, 0.2719], ["S", "8j", 0.2397, 0.1687, 0.726]], "relaxed_in": "r²SCAN+rVV10", "starting_structure": "a calculated one from the Alexandria database"}, "values": {"refractive_index_at_long_wavelengths": 2.61, "electronic_permittivity": 6.8, "refractive_index_at_589_nm": 2.81, "refractive_index_at_589_nm_by_polarisation": {"perpendicular to the ab plane": 2.49, "at 9° from b": 2.91, "at 9° from a": 3.0}, "birefringence_at_long_wavelengths": 0.393, "birefringence_at_589_nm": 0.512, "abbe_number": null, "onset_of_direct_absorption_at_1_per_μm_eV": 2.88, "onset_above_band_gap_eV": 0.77, "onset_of_direct_absorption_at_10_per_μm_eV": 3.36, "direct_absorption_at_589_nm_per_μm": 0, "efficiency_of_an_ideal_solar_cell_0.5_μm_thick_by_direct_absorption_percent": 9.2}, "ground_state": {"method": "r²SCAN+rVV10", "program": "dft", "energy_above_hull_meV_per_atom": 52, "magnetic_order": "antiferromagnetic"}, "notes_on_the_results": {"notes": ["Every transition is moved up by 1.41 eV, which makes the least direct gap 2.16 eV, as in HSE06. The band gap in HSE06 is 2.11 eV, and without phonons nothing is absorbed between the two.", "The transition across r²SCAN+rVV10's least direct gap is forbidden or nearly so: its Kane energy 2|p|²/m is under 0.01 eV. The first transition at that point whose mean Kane energy is 1 eV or more lies 1.96 eV higher.", "Direct absorption that is under 1 per μm, but can still matter in a thick piece, begins at the least direct gap of 2.16 eV.", "Some polarisation reaches 1 per μm at 2.19 eV, but from 2.45 to 2.72 eV none does, and only at 3.22 eV do they all. The first polarisation lies at 37° from a and the last nearly perpendicular to the ab plane, 54° apart. In between, the strongest absorption falls back to 0.24 per μm, at 2.60 eV.", "Up to 9 eV, the mean ε₂, smoothed by 0.1 eV, has a peak of 12 at 5.9 eV.", "The mean index rises by 0.1562 from 656 to 486 nm, for an Abbe number of 11.6, which doesn't count, since the crystal absorbs at or near those wavelengths.", "Sunlight (AM1.5G) offers 12.3 mA/cm² above the band gap of 2.11 eV, of which a film 500 nm thick on a mirror, with no reflection at its front, absorbs 5.6 by direct transitions. With only the radiative loss of a perfect absorber with that gap, a film's efficiency would be 9.2%. That is as uncertain as the absorption near the edge.", "The shift exceeds the gap that it corrects, so the strength of the absorption near the edge is uncertain. Where that absorption is strong, the index is uncertain too, even at long wavelengths. In a magnet one shift for all transitions is crude, and those within an ion's own shell, which colour many such crystals, are missing. Its magnetic order, with its orbitals, has less symmetry than the given structure, and so adds to any difference between polarisations. Domains, or warmth, would average that part out. With uranium, spin–orbit coupling could lower the edge by anything from almost nothing to about 1.2 eV, and no value from this spectrum is corrected for that. If p, d or f levels of uranium and Sb form a band edge, spin–orbit coupling mixes them, which can brighten a weak or forbidden transition, though not one that parity forbids, and can shrink the spread between polarisations. r²SCAN+rVV10 misplaces the f levels of uranium, so the transitions from or to them are unreliable.", "A weaker band lies below the main absorption, and the onset at 1 per μm may be either's.", "The remaining notes are on the crystal's structure and ground state.", "In its magnetic order, a distortion shifts atoms by up to 0.02 Å, which is averaged out in the structure that is given."]}, "run_times": {"this_property": ["HSE06 single point with band energies, 2 runs (22 atoms, 18 k-points, bands at 6 k-points, spin-polarised): 28 to 46 min each on 32 vCPUs (Intel Xeon).", "PBEsol+U single point, 2 runs (22 atoms, 8 k-points, spin-polarised): 47 s to 4.8 min each on 4 vCPUs (Intel Xeon).", "PBEsol+U search for the lowest filling of the orbitals (22 atoms, 8 k-points, spin-polarised, light settings): 15 min on 4 vCPUs (Intel Xeon).", "r²SCAN+rVV10 single point with independent-particle optics, with its SCF unconverged (22 atoms, 90 k-points, 123 empty bands, spin-polarised): 6.1 min on 16 vCPUs (Intel Xeon).", "r²SCAN+rVV10 single point with independent-particle optics (22 atoms, 90 k-points, 123 empty bands, k·p interpolation between the k-points, spin-polarised): 69 min on 32 vCPUs (Intel Xeon).", "r²SCAN+rVV10 single point with independent-particle optics (22 atoms, 90 k-points, 1 k-point for the optics, 57 empty bands, spin-polarised): 20 min on 16 vCPUs (Intel Xeon).", "Together these used 85 vCPU-hours."]}}